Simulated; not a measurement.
{"formula": "LuRu4B4", "space_group": "I4_1/acd", "property": "optical response and colour of a metal", "method": {"name": "r²SCAN", "program": "dft", "known_error": "In our tests on 21 metals, its reflectance near 633 nm missed the measured one by 4 percentage points in the median, but by 19 to 28 in copper, TiN and AuAl₂, and in an earlier test by 38 in VN."}, "notes": ["The spectrum is that of independent particles, without local fields or spin–orbit coupling. The free electrons' damping isn't calculated, but taken as 0.1 eV. The transitions between bands are smeared by 0.1 eV, and their lifetimes, which would smooth peaks and dips, are left out.", "A reflectance is a flat surface's at normal incidence, and the colour is that of its mirror reflection in daylight. They and ε are means over polarisations. The film is free-standing and has that mean ε, and the sunlight is AM1.5G. The sphere is far smaller than the wavelength, and a value for a range is a mean over photon energy.", "The lowest plasmon is taken as the first energy at which ε₁ rises through zero with an ε₂ under 2, or under 5 if that zero is sharp. The strongest peak of energy loss can lie far higher. Over 8 eV ε₁ often grazes zero, so the plasmon can be many eV wide, and another zero could have counted. Its energy hasn't been tested against measurement."], "caution": "The crystal's structure or ground state is in some doubt; see the notes after the results.", "values": {"unscreened_plasma_energy_of_free_electrons_eV": 2.1, "least_unscreened_plasma_energy_over_polarisations_eV": 1.85, "polarisation_of_plasmon_and_onset": "across c", "lowest_plasmon_eV": 23.72, "interband_onset_eV": null, "reflectance_percent": {"450 nm": 53, "550 nm": 56, "633 nm": 56, "650 nm": 56}, "permittivity_at_633_nm": {"ε1": 6.7, "ε2": 29}, "interband_ε2": {"0.5 eV": 34, "0.75 eV": 20, "1 eV": 32, "1.25 eV": 35, "1.5 eV": 31, "2 eV": 28, "3 eV": 18, "5 eV": 8.7}, "colour_CIELAB": {"L*": 79, "a*": -1, "b*": 3, "C*": 3}, "sunlight_absorbed_by_an_opaque_piece_percent": 44, "daylight_through_a_10_nm_film_percent": 17, "width_of_hyperbolic_range_eV": 0.0, "absorption_of_a_small_sphere_in_water_um2_per_um3": {"400 to 700 nm": 11, "700 to 1350 nm": 3.4}, "mean_interband_ε2_from_800_to_2500_nm": 29}, "structure": {"origin_choice": 2, "cell": {"a": 7.409, "c": 14.945}, "sites": [["Lu", "8b", 0, 0.25, 0.125], ["Ru", "32g", 0.115, 0.1, 0.4367], ["B", "32g", 0.1393, 0.0822, 0.2938]], "relaxed_in": "r²SCAN", "starting_structure": "a measured one from the Crystallography Open Database"}, "ground_state": {"method": "r²SCAN", "program": "dft", "energy_above_hull_meV_per_atom": 0, "magnetic_order": "none"}, "notes_on_the_results": {"notes": ["The free electrons' plasma energy is 2.10 eV (2.2 across c and 1.9 along c). The plasmon is given for light polarised across c, where the crystal conducts best. That polarisation's ε₁ first rises through zero at 0.58 eV, but with an ε₂ of 23 that is too damped to count as a plasmon. The lowest zero that is sharp, or has little loss, is the plasmon at 23.72 eV.", "Up to 8 eV, the mean ε₂ of the transitions between bands has a local peak of 38 at 1.2 eV. For light polarised across c, the ε₂ of the transitions between bands is already over 1 at 0.3 eV, the lowest energy that is looked at, so no onset is given. A clear window, in which it stays under 1 just above the plasmon, is looked for only where the plasmon lies under 5 eV.", "At 633 nm, depending on the polarisation, it reflects 54% across c and 60% along c, a contrast of 5 points by the unrounded values.", "The absorption of a small sphere of it in water has no strong, clear peak between 0.5 and 5 eV, but rises to 47 μm² per μm³ by 5 eV. The sphere's plasmon needs ε₁ near −3.5 and a small ε₂.", "From 2.35 eV to 3.07 eV, ε₁ is negative for one polarisation and positive for another, and that is the widest of several such stretches. But to count as hyperbolic it has to be larger in size than ε₂ in both, and no such range is 0.05 eV wide. Within that stretch it comes nearest at 2.84 eV, where ε is 2.6 + 19i across c and −3.5 + 17i along c.", "The remaining notes are on the crystal's structure and ground state.", "Learned potentials relaxed some other structures of this formula and put them higher, and DFT didn't calculate them, so one may still be lower."]}, "run_times": {"this_property": ["r²SCAN single point with independent-particle optics (36 atoms, 147 k-points, 437 bands, k·p interpolation between the k-points): 97 s on 16 vCPUs (AMD EPYC)."]}}